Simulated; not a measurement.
{"formula": "C14H15N3O4S", "space_group": "P-1", "property": "band gap", "method": {"name": "HSE06, without phonons or spin–orbit coupling, but for the values that name the coupling", "program": "dft", "known_error": ""}, "notes": ["Coordinates of k are in the reciprocal axes of the conventional cell."], "structure": {"cell": {"a": 7.323, "b": 8.962, "c": 11.201, "alpha": 73.97, "beta": 75.17, "gamma": 83.31}, "sites": [["C", "2i", 0.0628, 0.1253, 0.1003], ["C", "2i", 0.115, 0.2507, -0.0036], ["C", "2i", 0.1417, 0.9758, 0.1037], ["C", "2i", 0.2503, 0.1977, 0.4247], ["C", "2i", 0.2534, 0.2281, 0.8912], ["C", "2i", 0.2676, 0.7014, 0.4993], ["C", "2i", 0.2777, 0.9539, 0.9975], ["C", "2i", 0.289, 0.3012, 0.5896], ["C", "2i", 0.319, 0.371, 0.7834], ["C", "2i", 0.3337, 0.0792, 0.8925], ["C", "2i", 0.368, 0.5636, 0.2054], ["C", "2i", 0.3764, 0.119, 0.3287], ["C", "2i", 0.3904, 0.6651, 0.3811], ["C", "2i", 0.4173, 0.3354, 0.658], ["H", "2i", 0.0465, 0.3638, -0.0023], ["H", "2i", 0.0924, 0.8804, 0.1856], ["H", "2i", 0.1344, 0.6445, 0.525], ["H", "2i", 0.1437, 0.122, 0.4934], ["H", "2i", 0.1451, 0.6323, 0.333], ["H", "2i", 0.1796, 0.304, 0.3786], ["H", "2i", 0.1941, 0.4481, 0.7712], ["H", "2i", 0.2361, 0.8267, 0.4835], ["H", "2i", 0.29, 0.0785, 0.2786], ["H", "2i", 0.3389, 0.838, 0.996], ["H", "2i", 0.3358, 0.6666, 0.5787], ["H", "2i", 0.3871, 0.4959, 0.9021], ["H", "2i", 0.4407, 0.0606, 0.8104], ["H", "2i", 0.4554, 0.0194, 0.3766], ["H", "2i", 0.4768, 0.1992, 0.2583], ["O", "2i", 0.1172, 0.9545, 0.6938], ["O", "2i", 0.1173, 0.3268, 0.6192], ["O", "2i", 0.1703, 0.7204, 0.8033], ["O", "2i", 0.3725, 0.2374, 0.4935], ["N", "2i", 0.0848, 0.8479, 0.7915], ["N", "2i", 0.2891, 0.627, 0.306], ["N", "2i", 0.4443, 0.4534, 0.8242], ["S", "2i", 0.2304, 0.5041, 0.1302]], "relaxed_in": "r²SCAN+rVV10", "starting_structure": "a measured one from the Crystallography Open Database"}, "values": {"band_gap_eV": 2.79, "gap_type": "direct", "valence_top_at": "zone-boundary point k = (0.5, 0, 0)", "conduction_bottom_at": "zone-boundary point k = (0.5, 0, 0)", "least_direct_gap_eV": 2.79, "band_gap_with_spin_orbit_eV": 2.79}, "ground_state": {"method": "r²SCAN+rVV10", "program": "dft", "energy_above_hull_meV_per_atom": 277, "band_gap_eV": 1.87, "magnetic_order": "none"}, "notes_on_the_results": {"notes": ["The valence bands are as high at the zone-boundary point k = (0.5, 0, 0.5), to within 0.01 eV.", "Spin–orbit coupling doesn't change the gap in r²SCAN on this structure, and so is taken not to change HSE06's.", "The remaining notes are on the crystal's structure and ground state.", "Its volume ends 6% smaller than in the measured structure from which it began. The calculation leaves out thermal and zero-point expansion."]}, "run_times": {"this_property": ["HSE06 single point with band energies (74 atoms, 18 k-points, bands at 6 k-points): 80 s on 32 vCPUs (Intel Xeon).", "r²SCAN single point, 2 runs (74 atoms): 16 s (60 k-points) and 21 s (18 k-points) on 16 vCPUs.", "r²SCAN single point with band energies, 2 runs (74 atoms, 18 k-points): 23 s (bands at 82 k-points) and 41 s (bands at 39 k-points) on 16 vCPUs.", "r²SCAN+SOC single point with band energies (74 atoms, 18 k-points, with a search for the band edges over many further k-points): 31 s on 16 vCPUs (AMD EPYC).", "Together these used 78 vCPU-minutes.", "Of these, the runs added for a study of the band edges with spin–orbit coupling (methods run: r²SCAN, r²SCAN+SOC) used 35 vCPU-minutes.", "A calculation may also rest on runs that weren't added for it."]}}